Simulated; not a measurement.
{"formula": "SrCa3Hf4O12", "space_group": "Pm", "property": "point defect", "of": {"defect": "Ca vacancy", "site": ["Ca", "1b", 0.4986, 0.5, 0.415]}, "method": {"name": "r²SCAN supercell at one k-point, searched from several starting structures in PBEsol, corrected for its size, and set against HSE06's band edges", "program": "VASP 6.6.1, with our DFT code for the band edges and the permittivity, and pydefect 0.10.1 for the correction", "known_error": "This sort of defect wasn't checked systematically, but donors' levels deeper than 0.1 eV were 0.4 eV from measured ones on average, and anion vacancies' 0.6 eV, and localised holes were up to 0.8 eV too deep; formation energies were 0.5 eV off for Schottky and Frenkel pairs, nearly all in halides, and a like calculation of neutral oxygen vacancies was 0.8 eV off."}, "notes": ["At a charge of 0 or above, the vacancy's holes can bond the anions around it in many ways. So further starting structures brought those anions together, or moved one towards the empty site. The most promising new structures, if any, were also relaxed in r²SCAN, and count where it finds them clearly lower. A still lower one isn't ruled out.", "The remaining notes are on the crystal's structure and ground state.", "The gap in r²SCAN is typically 20 to 30% too narrow, by our tests."], "caution": "Some of these results are doubtful; see the notes after them.", "structure": {"cell": {"a": 5.61, "b": 8.022, "c": 5.752, "beta": 89.91}, "sites": [["Sr", "1a", -0.0015, 0, -0.0039], ["Ca", "1a", 0.4754, 0, 0.5063], ["Ca", "1b", 0.4986, 0.5, 0.415], ["Ca", "1b", 0.9782, 0.5, 0.9064], ["Hf", "2c", 0.4884, 0.2531, 0.9591], ["Hf", "2c", 0.9896, 0.2522, 0.4565], ["O", "1a", 0.5664, 0, 0.9201], ["O", "1a", 0.8894, 0, 0.4405], ["O", "1b", 0.0891, 0.5, 0.4894], ["O", "1b", 0.3858, 0.5, 1.0015], ["O", "2c", 0.1965, 0.2093, 0.7491], ["O", "2c", 0.2914, 0.1982, 0.2582], ["O", "2c", 0.6947, 0.3063, 0.6648], ["O", "2c", 0.7904, 0.3024, 0.1591]], "relaxed_in": "r²SCAN", "starting_structure": "a calculated one from the Materials Project"}, "values": {"host_band_gap_eV": 6.07, "stable_charges": null, "transition_levels": [{"charges": "+4/+3", "above_valence_band_eV": null, "below_conduction_band_eV": null}, {"charges": "+3/+2", "above_valence_band_eV": null, "below_conduction_band_eV": null}, {"charges": "+2/-1", "above_valence_band_eV": 1.06, "below_conduction_band_eV": 5.01}, {"charges": "-1/-2", "above_valence_band_eV": 1.34, "below_conduction_band_eV": 4.73, "kind": "hole localised at the defect"}], "formation_energy_with_fermi_level_at_valence_band_top_eV": {"+4": 1.04, "+3": null, "+2": 1.68, "+1": 2.9, "0": 4.21, "-1": 4.85, "-2": 6.19}, "formation_energy_with_fermi_level_in_mid_gap_eV": 0.12, "growth_for_these_energies": {"favours_the_defect": "most", "chemical_potentials_from_elements_at_0_K_eV": {"Ca": -5.76}, "in_equilibrium_with": ["the phases into which the crystal would decompose, in its place", "O₂ gas at 1000 K and 1 bar", "solid CaHfO₃ from the Materials Project", "solid HfO₂ from the Materials Project"]}, "opposite_growth": {"chemical_potentials_from_elements_at_0_K_eV": {"Ca": -0.53}, "in_equilibrium_with": ["the phases into which the crystal would decompose, in its place", "solid CaHfO₃ from the Materials Project", "solid CaO from the Materials Project", "solid Hf₆O (structure by analogy)"], "adds_to_formation_energy_eV": 5.23}, "unpaired_electrons": {"+4": 0, "+2": 0, "-1": 1, "-2": 0}, "capture_of_a_carrier": {"charge_before": -1, "captures": "electron", "zero_phonon_line_eV": 4.73, "relaxation_energy_eV": 1.27, "mean_phonon_energy_meV": 51, "huang_rhys_factor": 24.9, "classical_barrier_to_nonradiative_capture_eV": 2.36, "emission_peak_if_radiative_eV": 3.46, "emission_width_at_300_K_eV": 0.69}}, "ground_state": {"method": "r²SCAN", "program": "our DFT code", "energy_above_hull_meV_per_atom": 8, "magnetic_order": "none"}, "notes_on_the_results": {"notes": ["Charges from +4 to −2 were calculated, in a supercell of 80 atoms whose images lie 11.2 Å apart. There, at one mean-value k-point, away from Γ, VASP relaxed 56 defect structures with PBEsol, and then, with r²SCAN, the best at each charge that the defect held. A relaxation stops, often at its first step in the second functional, once it is predicted to gain under 4 meV more in the first or 8 meV in the second, and that gain is counted. One that runs out of steps may have up to 50 meV left. The size correction (after Kumagai and Oba) uses a static permittivity of 24 to 37 by axis. Of three sites it is on the one that is lowest at a charge of −2, by 0.03 and 0.05 eV in PBEsol. Its other charges were started only there, and on another site its levels may differ.", "Aligned by the mean electrostatic potential, HSE06's valence-band top lies 0.73 eV below r²SCAN's, and its conduction-band bottom 0.32 eV above r²SCAN's, whose gap is 5.02 eV with the supercell's settings. These values leave out spin–orbit coupling, which narrows the ground state's gap by 0.08 eV. Unless it is said below, a deep level stays put while those edges move, so its depth changes by that edge's shift.", "The level (+3/+2) isn't settled: at a charge of +3, its electron might trap itself in so polar a crystal, and no distortion that would trap it was calculated. Whatever that state's energy, the charges +4 and +2 cross 0.32 eV above the valence-band top and 5.75 eV below the conduction-band bottom. The charge of +2 may not be stable at all, since the state at a charge of +3 may lie lower. The level (+2/−1) takes more than one electron at once (negative U), and there the charge +1 lies 0.17 eV higher and 0 lies 0.42 eV higher. At the level (−1/−2) the hole is localised on a single O (one with 1 Ca and 2 Hf neighbours). Its energy is taken from the orbital that it empties, in the distorted cell with that orbital filled, since r²SCAN would spread it out, and moves with the valence-band top from r²SCAN to HSE06.", "At a charge of −2, its 8 nearest O (at first 2.34 to 2.83 Å away) move about 0.2 Å outwards. At a charge of +2, one O atom nearby moves 2.9 Å, into the empty site, and then has 2 O at 1.47 Å. At a charge of +4, one O atom nearby moves 2.9 Å, into the empty site, and then has 2 O at 1.47 Å, and 5 atoms have between them formed 3 O–O bonds of 1.47 to 1.52 Å. At a charge of −1 the defect has the localised hole. 72% of its orbital is on one O, with 13% in all on two more O nearby. The first O's 2 bonds to Hf, of 2.00 Å, lengthen by 0.15 Å, and its bond to Ca, of 2.42 Å, hardly changes.", "At a charge of 0 it or the atoms near it can rearrange, but the best such structure that was found misses being stable by 0.42 eV where it comes nearest: its 8 nearest O (at first 2.34 to 2.83 Å away) move by up to 0.3 Å outwards and 0.3 Å inwards, and two O have formed a bond of 1.55 Å.", "These energies put the crystal 8 meV per atom above its competing phases of other formulas, which is within the functional's error, so it is taken as level with them, which narrows the chemical potentials' range or fixes them.", "At a charge of −1 the defect can capture an electron from the conduction-band bottom, which frees 4.73 eV. The atoms then move, by 3.1 amu^½ Å in mass-weighted distance, and give 1.27 eV to phonons, so the emission peaks at 3.46 eV. Of that relaxation, 0.37 eV is the correction for the cell's size, mostly for the ions' polarisation beyond it. The motion and its forces are only those within the cell. By the forces that set off that motion, the phonons' mean energy is 51 meV, and so the Huang–Rhys factor is 25. That makes the band 0.60 eV wide at half its height in the cold, and 0.69 eV at 300 K. The two states' parabolas cross 2.4 eV up, which is the classical barrier to capture without light. Any error in HSE06's gap passes into these energies. Stiff modes rule the phonons' mean energy, so the Huang–Rhys factor is a lower bound. In our tests in GaN, this method's emission peaks were 0.15 to 0.9 eV too low.", "These further numbers aren't settled. A state at a charge of +3 isn't counted, since this method can't put a further, loosely held hole on the same footing as the trapped first one. If it is counted, then by r²SCAN's own states, at +4, +3, +2, +1, 0, −1 and −2, without the trapped one, (+4/+3) lies 0.03 eV above the valence-band top, and (+3/+2) lies 0.61 eV above the valence-band top.", "There is only a bound on the energy at a charge of +3, so the levels on either side aren't settled. By this method a hole also traps itself in the perfect crystal, by 0.72 eV, so no more than the rest of its depth binds it to the defect.", "These numbers aren't settled, and are only for information. The charges that came out stable are +4, +2, −1 and −2. With the Fermi level at the valence-band top, the formation energy came out at 6.90 eV or less at a charge of +3. A bound isn't a run's energy, but that of the next charge with a weakly bound carrier added. Counted from the valence-band top, the runs put the level (+4/+2) at 0.32 eV.", "O₂ is taken as no richer than at 1000 K and 1 bar, and all else is at 0 K. With the Fermi level less than 2.98 eV below the conduction-band bottom its energy is below zero, so it would form until it had pushed the Fermi level back.", "Only the nearest neighbours are listed, so longer bonds may be left out. HSE06 often makes so wide a gap too narrow, by a few tenths of an eV or, in the widest, by over 2 eV, so levels may lie further from one edge or both than is given, and one just inside the true gap may be missed. The edges' error also passes into the formation energies of charged states, and of those with a shallow or localised carrier."]}, "run_times": {"this_property": ["Our DFT code, r²SCAN single point (20 atoms, 36 k-points): 23 s on 4 vCPUs (Intel Xeon).", "Our DFT code, HSE06 single point with band energies (20 atoms, 24 k-points, bands at 1 k-point): 90 s on 16 vCPUs (Intel Xeon).", "Our DFT code, r²SCAN single point with band energies (20 atoms, 84 k-points, bands at 4 k-points): 39 s on 4 vCPUs (Intel Xeon).", "Our DFT code, r²SCAN DFPT Γ-point phonons, permittivity and Born charges with their ground state (20 atoms, 36 k-points, further k-points of its own for the field's response): 93 s on 16 vCPUs (AMD EPYC).", "pydefect, finite-size charge corrections, 55 runs: 1 to 3 s each on 4 vCPUs, summing to 2.0 min.", "Its runs, timed or not, include those on the perfect crystal, and any on an element, but not those behind its hull of competing phases."]}}